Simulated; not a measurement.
{"formula": "TiN", "space_group": "Fm-3m", "property": "the optical frequencies, with the atoms that move in each", "method": {"name": "lattice dynamics at Γ, starting from the crystal as relaxed in r²SCAN+D3", "program": "our DFT code", "run_in": "r²SCAN+D3", "as_run": ["Our DFT code calculated the vibrations at Γ by perturbation theory in r²SCAN+D3, for the relaxed crystal."], "in_general": "The harmonic frequencies at the zone centre of the primitive cell are calculated in the ground state's own method and magnetic order, for a metal or an insulator. They leave out the longitudinal shift, anharmonicity and the rest of the zone, so they can't show that a crystal is stable. Against 15 or more crystals' measurements, r²SCAN's and HSE06's highest frequency was typically 2 or 3% off, more if soft. Our DFT code gives the force constants, or VASP the forces on displaced atoms, from which our own scripts take them. The scripts impose the crystal's symmetry and the acoustic sum rule, and find the modes."}, "notes": ["Our DFT code calculated the vibrations at Γ by perturbation theory in r²SCAN+D3, for the relaxed crystal."], "values": {"lowest_optical_vibration_at_Γ_in_cm⁻¹": 537, "highest_vibration_at_Γ_without_the_longitudinal_shift_in_cm⁻¹": 537}, "structure": {"cell": {"a": 4.214}, "sites": [["Ti", "4a", 0, 0, 0], ["N", "4b", 0.5, 0.5, 0.5]], "relaxed_in": "r²SCAN+D3", "starting_structure": "a measured one from the Crystallography Open Database"}, "notes_on_the_results": {"notes": ["Optical vibrations at Γ in cm⁻¹: 537 (×3). Its kinetic energy is 77% N and 23% Ti.", "Each element's frequency in cm⁻¹, if one of its atoms moved in every primitive cell, all in step, with the other atoms held, as a root mean square over sites and directions: Ti 255 and N 472. That leaves out the forces between an atom and its own copies, the nearest 3.0 Å away, so an atom that moved alone could be far faster. The root mean square of all the frequencies at Γ, with the three acoustic ones as zero, is 380 cm⁻¹."]}, "run_times": {"this_calculation": ["Our DFT code, r²SCAN+D3 DFPT Γ-point phonons with their ground state (2 atoms, 22×22×22 k-mesh): 66 s on 16 vCPUs (Intel Xeon)."]}}